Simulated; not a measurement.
{"formula": "BaSiF6", "space_group": "R-3m", "property": "point defect", "of": {"defect": "As on Si's site"}, "method": {"name": "DD-RSH-CAM supercell at one k-point, with the atoms held where r²SCAN left them after a search in PBEsol, and corrected for its size", "program": "VASP 6.6.1, with our DFT code for the band gap and the permittivities, and pydefect 0.10.1 for the correction", "known_error": "Seventeen donors' levels were 0.19 eV from measured ones on average, but the six deeper than 0.1 eV were 0.4 off and the worst 1.7."}, "notes": ["Charges from +1 to −3 were calculated, in a supercell of 64 atoms whose images lie 9.5 Å apart. There, at one mean-value k-point, away from Γ, VASP relaxed 18 defect structures with PBEsol, and then, with r²SCAN, the best at each charge that the defect held. A relaxation stops, often at its first step in the second functional, once it is predicted to gain under 4 meV more in the first or 8 meV in the second, and that gain is counted. One that runs out of steps may have up to 50 meV left. The size correction (after Kumagai and Oba) uses a static permittivity of 7.1 to 7.4 by axis.", "Only the nearest neighbours are listed, so longer bonds may be left out.", "The remaining notes are on the crystal's structure and ground state.", "The gap of a halide in r²SCAN is typically 25 to 35% too narrow, by our tests."], "caution": "Some of these results are doubtful; see the notes after them.", "structure": {"cell": {"a": 7.199, "c": 6.981}, "sites": [["Ba", "3a", 0, 0, 0], ["Si", "3b", 0, 0, 0.5], ["F", "18h", 0.1099, 0.8901, 0.643]], "relaxed_in": "r²SCAN", "starting_structure": "a measured one from the Crystallography Open Database"}, "values": {"host_band_gap_eV": 14.46, "stable_charges": [1, -1, -2, -3], "transition_levels": [{"charges": "+1/-1", "above_valence_band_eV": 8.71, "below_conduction_band_eV": 5.76}, {"charges": "-1/-2", "above_valence_band_eV": 11.42, "below_conduction_band_eV": 3.04}, {"charges": "-2/-3", "above_valence_band_eV": 11.51, "below_conduction_band_eV": 2.96}]}, "ground_state": {"method": "r²SCAN", "program": "our DFT code", "energy_above_hull_meV_per_atom": 0, "magnetic_order": "none"}, "notes_on_the_results": {"notes": ["VASP then ran DD-RSH-CAM on six of the defect's structures and on the perfect cell, with the atoms held. Those are the states that were stable in r²SCAN or might become so, and the hybrid hasn't tested any other charge. The valence-band top is the perfect cell's highest level, moved by r²SCAN's step from its k-point to the true top, and the gap of 14.5 eV is DD-RSH-CAM's by our DFT code. DD-RSH-CAM's share of exact exchange falls from 100% at short range to 46% at long range, which is the inverse of the crystal's electronic permittivity, and is half way between at 0.3 Å.", "As the Fermi level rises through the gap, the defect's charge goes from +1 to −1, then −2, then −3. (+1/−1) lies 8.71 eV above the valence-band top and 5.76 eV below the conduction-band bottom. It takes more than one electron at once (negative U), and there the charge 0 lies 0.45 eV higher. (−1/−2) lies 11.42 eV above the valence-band top and 3.04 eV below the conduction-band bottom. (−2/−3) lies 11.51 eV above the valence-band top and 2.96 eV below the conduction-band bottom.", "Counting from the valence-band top, the study from r²SCAN's energies, in HSE06's gap of 10.2 eV, has (+1/0) unsettled at 4.64 eV; (0/−1) at 5.45 eV; (−1/−3) at 8.73 eV. That puts (0/−1) 4.71 eV and (−1/−3) 1.43 eV below HSE06's conduction-band bottom. That study's energy at a charge of 0 isn't plain r²SCAN's, whose self-interaction tends to spread a carrier. The trapped hole's energy is taken from its orbital, as calculated in the same structure without that carrier.", "At a charge of +1, it has 6 F at 1.74 Å, where Si had 6 F at 1.69 Å. At a charge of −1, it has 6 F at 2.00 to 2.08 Å, where Si had 6 F at 1.69 Å. At a charge of −2, with one unpaired electron and 79% of the atoms' spin on one As, it has 4 F at 2.07 Å, where Si had 6 F at 1.69 Å (of which 2 F are now 2.58 Å away), and 2 F atoms have moved 0.9 Å away from the defect's site. At a charge of −3, it has 4 F at 2.00 to 2.17 Å, where Si had 6 F at 1.69 Å (of which 2 F are now 2.98 Å away), and lies 0.6 Å off the site, and one F atom has moved 1.7 Å off its site.", "At a charge of −3, DD-RSH-CAM leaves a force of 1.2 eV/Å, net of any in the perfect cell, on an atom, so that state might gain up to some tenths of an eV by relaxing. With self-interaction taken out, the study in r²SCAN traps a hole 5.45 eV from the valence-band top, at a charge of 0. Methods can differ by half an eV or more on such a carrier, even on one structure.", "At a charge of −3 at least one starting structure didn't settle, or rearranged the whole cell, and is left out.", "The charge −2 is stable by only 0.04 eV, which is within this method's error, so it may not be stable at all. In our tests on seven alkali halides, DD-RSH-CAM's gap was within 0.45 eV of the measured one in five, and 0.8 and 1.3 eV too wide in the two fluorides. So this gap may be too wide, and levels may lie nearer one edge or both than is given."]}, "run_times": {"this_property": ["Our DFT code, r²SCAN DFPT permittivity and Born charges with their ground state (8 atoms, 100 k-points, further k-points of its own for the field's response): 15 s on 4 vCPUs (AMD EPYC).", "Our DFT code, RPA@r²SCAN dielectric matrix at one q-point with its ground state (8 atoms, 2×2×2 k-mesh, 938 empty bands, 150 eV screening cutoff): 6 s on 16 vCPUs (AMD EPYC).", "Our DFT code, DD-RSH-CAM single point (8 atoms, 54 k-points): 14 s on 16 vCPUs (AMD EPYC).", "Our DFT code, r²SCAN single point (8 atoms, 100 k-points): 5 s on 4 vCPUs (AMD EPYC).", "Our DFT code, HSE06 single point (8 atoms, 54 k-points): 10 s on 16 vCPUs (AMD EPYC).", "Our DFT code, r²SCAN single point with band energies (8 atoms, 160 k-points, bands at 4 k-points): 6 s on 4 vCPUs (AMD EPYC).", "Our DFT code, r²SCAN DFPT Γ-point phonons, permittivity and Born charges with their ground state (8 atoms, 100 k-points, further k-points of its own for the field's response): 11 s on 16 vCPUs (AMD EPYC).", "pydefect, finite-size charge corrections, 30 runs: 2 to 3 s each on 4 vCPUs (AMD EPYC), summing to 67 s.", "Its runs, timed or not, include those on the perfect crystal, and the semilocal search for the defect's structures."]}}